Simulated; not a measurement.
{"formula": "Hf2Ti4Ga3N3", "space_group": "C2/c", "property": "orbital make-up of the electronic states", "method": {"name": "r²SCAN, with Löwdin's projections of the states", "program": "our DFT code", "known_error": "In our tests on 61 crystals, our DFT code and VASP agreed within 0.05 eV on a centre and 1 point on a share nine times in ten, but another choice of orbitals often changes a share by 10 to 60% of itself, and typically moves a centre by 0.1 eV, or by 0.3 for an early metal's d and 0.7 for a metal's p."}, "notes": ["Our DFT code projects the states on free atoms' orbitals, made orthogonal by Löwdin's method, and our own script averages over energy, so counts and shares are approximate.", "A shell's centre is the mean energy of the middle 80% of its filled states, over all its element's atoms, and its marks are the means around their 10% and 90% points. Its count includes its share of the bonds, so a formally empty shell has one too.", "What a shell has below the lowest energy that is counted, as in the 2s bands of N, O and F, is left out, so its count can be short.", "Energies are from the Fermi level, and states are counted down to −12 eV, or −17 for Ga 4s. A shell may have gaps between its marks, so its centre is a mean and needn't be a level. Weight in a distant band can pull a mark far out, and the centre too.", "Densities of states are of both spins, and are converged to about 5%, except beside narrow peaks and in dips. Those at the Fermi level are averaged over about 0.1 eV, so beside a steep edge they take in its tail.", "The rest of the states lies in shells that aren't named, such as most elements' outer s, or in no orbital, as between the atoms. Most metals' empty p shells aren't projected on, so their neighbours' counts and shares take in part of that weight.", "These states are calculated without spin–orbit coupling, which would split Hf 5d."], "structure": {"cell": {"a": 9.205, "b": 5.317, "c": 13.669, "beta": 103}, "sites": [["Hf", "8f", 0.0479, 0.0822, 0.8982], ["Ti", "8f", 0.1111, 0.4145, 0.0829], ["Ti", "8f", 0.2234, 0.4181, 0.4171], ["Ga", "4e", 0, 0.5193, 0.25], ["Ga", "8f", 0.1992, 0.1157, 0.2508], ["N", "4c", 0.25, 0.25, 0], ["N", "8f", 0.0831, 0.2491, 0.5]], "relaxed_in": "r²SCAN", "starting_structure": "a calculated one from the Open Quantum Materials Database"}, "values": {"filled_shells": {"Hf 5d": {"electrons_per_atom": 2.7, "centre_eV": -3.16, "lower_mark_eV": -6.6, "upper_mark_eV": -0.5}, "Ti 3d": {"electrons_per_atom": 2.7, "centre_eV": -2.64, "lower_mark_eV": -6.2, "upper_mark_eV": -0.4}, "Ga 4s": {"electrons_per_atom": 1.1, "centre_eV": -6.72, "lower_mark_eV": -9.6, "upper_mark_eV": -3.3}, "Ga 4p": {"electrons_per_atom": 2.3, "centre_eV": -3.18, "lower_mark_eV": -7.6, "upper_mark_eV": -1.2}, "N 2p": {"electrons_per_atom": 4.1, "centre_eV": -5.69, "lower_mark_eV": -6.9, "upper_mark_eV": -4.6}}, "states_at_the_fermi_level_per_eV_per_atom": 0.37, "mean_states_per_eV_per_atom_in_ranges_from_the_fermi_level": {"−1.5 to 0 eV": 0.37, "−0.3 to 0 eV": 0.35, "0 to 0.3 eV": 0.39, "0 to 1.5 eV": 0.56}, "shares_at_the_fermi_level_percent": {"Ti 3d": 65, "Hf 5d": 17, "Ga 4p": 9, "N 2p": 3, "Ga 4s": 1, "the rest": 4}, "states_at_the_fermi_level_per_eV_per_atom_of_its_element": {"Hf 5d": 0.38, "Ti 3d": 0.72, "Ga 4s": 0.015, "Ga 4p": 0.14, "N 2p": 0.042}}, "ground_state": {"method": "r²SCAN", "program": "our DFT code", "energy_above_hull_meV_per_atom": 7, "magnetic_order": "none"}, "notes_on_the_results": {"notes": ["Within 1.5 eV of the Fermi level the density of states, per eV and atom and averaged over about 0.1 eV, is highest (0.80) at the upper end of that range. Within 1.5 eV of the Fermi level it is lowest (0.33) at −1.15 eV."]}, "run_times": {"this_property": ["Our DFT code, r²SCAN single point with density of states (24 atoms, 8×8×8 k-mesh, 15×15×15 k-mesh for the density of states): 7.6 min on 16 vCPUs (Intel Xeon)."]}}